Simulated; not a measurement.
{"material": "amorphous Al₅₃Si₂₈Li₁₁Sr₈ oxide", "nominal_atomic_percent": {"Al": 21.29, "Li": 4.42, "O": 59.84, "Si": 11.24, "Sr": 3.21}, "how_its_cells_were_made": "The learned potential PET-MAD-S 1.6 cooled 6 melts of about 101 atoms (starting temperature 3500 to 4200 K) at 96 to 120 K/ps, with its pressure corrected to DFT's, to 45% of their starting temperature, and then to 300 K in a few ps. VASP, in r²SCAN+rVV10 without spin, then relaxed each glass's atoms and volume at 0 K. Springs kept the hot anions from pairing. So fast a quench leaves more disorder than a real glass has, and the composition may really crystallise or unmix.", "cell": "Number 3 of 6. One cell's values scatter about the glass's.", "atoms_in_the_cell": {"Al": 22, "Li": 4, "O": 61, "Si": 11, "Sr": 4}, "structure": {"method": "A learned potential's quench, last relaxed in r²SCAN+rVV10 by our DFT code.", "cubic_cell_side_angstrom": 11.285, "positions_angstrom": {"Al": [[10.95, 6.98, 2.97], [7.45, 10.81, 2.77], [11.28, 5.62, 9.65], [10.23, 10.21, 3.59], [8.9, 1.36, 4.71], [10.41, 4.96, 1.02], [5.32, 11.12, 4.5], [9.75, 2.91, 9.71], [8.03, 3.76, 2.78], [2.76, 1.44, 4.51], [3.09, 4.44, 5.14], [3.69, 6.36, 8.05], [7.32, 6.48, 4.23], [1.0, 5.9, 6.93], [8.81, 7.92, 1.75], [7.31, 1.02, 10.14], [5.8, 8.43, 2.41], [4.21, 9.15, 0.42], [8.34, 10.33, 8.59], [7.4, 9.36, 0.08], [1.71, 0.81, 11.04], [8.13, 4.93, 7.79]], "Li": [[0.87, 3.17, 7.56], [6.98, 3.58, 5.5], [7.99, 8.65, 6.55], [9.45, 1.32, 1.11]], "O": [[7.3, 0.83, 8.36], [2.84, 5.15, 3.56], [9.36, 5.08, 6.55], [7.43, 10.54, 10.17], [10.45, 1.39, 5.49], [8.5, 7.26, 5.33], [3.65, 2.85, 4.83], [8.2, 9.61, 1.64], [11.06, 7.06, 6.36], [8.71, 11.01, 4.0], [4.07, 8.62, 2.14], [4.62, 1.43, 1.53], [7.27, 7.34, 2.65], [0.25, 10.36, 4.78], [3.69, 5.79, 9.7], [5.78, 11.26, 6.16], [10.97, 1.96, 8.82], [6.56, 3.19, 1.96], [8.4, 7.91, 11.09], [6.14, 9.81, 3.49], [10.71, 0.03, 2.33], [3.01, 5.89, 1.03], [0.49, 4.85, 8.23], [8.3, 8.56, 8.51], [7.7, 1.77, 5.9], [3.1, 1.72, 10.65], [1.68, 1.19, 5.88], [5.79, 1.79, 10.53], [4.04, 5.29, 6.45], [4.38, 10.75, 11.07], [5.21, 7.1, 7.63], [9.88, 10.77, 9.29], [10.38, 5.84, 4.18], [5.92, 8.66, 0.6], [8.21, 10.51, 6.8], [7.86, 6.05, 9.19], [1.22, 6.48, 10.52], [8.87, 4.32, 1.39], [7.54, 4.78, 4.06], [0.64, 4.85, 1.99], [5.78, 6.77, 4.99], [1.45, 1.6, 3.24], [7.21, 0.65, 1.4], [0.43, 1.73, 0.66], [3.13, 8.15, 10.76], [10.29, 7.07, 9.41], [6.28, 1.05, 3.6], [9.07, 2.51, 3.43], [3.62, 11.22, 4.23], [1.48, 4.58, 5.86], [1.86, 11.07, 1.28], [10.51, 4.36, 10.62], [1.38, 7.19, 2.76], [1.1, 11.14, 9.72], [10.09, 8.53, 3.07], [8.69, 1.94, 10.74], [0.19, 10.97, 7.33], [10.06, 6.66, 1.46], [6.65, 4.96, 6.82], [2.16, 7.04, 7.63], [8.45, 3.57, 8.78]], "Si": [[0.34, 0.33, 5.84], [9.81, 6.34, 5.65], [7.17, 0.5, 6.77], [2.8, 6.54, 10.83], [5.53, 6.08, 6.42], [8.7, 7.38, 9.53], [11.13, 0.34, 8.8], [2.03, 5.73, 2.32], [6.1, 1.67, 2.09], [0.79, 0.83, 1.98], [4.46, 1.08, 11.2]], "Sr": [[2.25, 9.49, 3.28], [0.04, 3.49, 4.19], [7.06, 4.13, 10.89], [0.96, 8.67, 9.04]]}}, "density": {"method": "The volume that VASP's r²SCAN+rVV10 gave after the learned potential's quench.", "known_error": "It was 4% from the measured density (root mean square) in 45 oxide glasses and dense films.", "g_per_cm3": 2.61}, "thermal_conductivity": {"method": "Calculated by the harmonic theory of Allen and Feldman, in r²SCAN+rVV10 without spin, by our plane-wave PAW DFT code. That relaxed the cell's atoms again at its volume, to 0.003 eV/Å, and found its force constants by perturbation theory, at 500 eV and Γ. They were interpolated to 4×4×4 wavevectors, with the long-ranged forces of the Born charges. A mode's diffusivity sums its couplings to the others by the heat flux, and we gave that sum's delta function a Gaussian's standard deviation of 1.4 meV, which is four spacings of the lower half of the modes. The modes have Bose–Einstein statistics, and the structure is frozen at every temperature. Anharmonicity, the long free paths of sound waves, any electrons' heat and a film's interfaces are left out.", "known_error": "It usually reads low, and it failed its check on films. For about 55 bulk oxide glasses at room temperature, it gave a median 0.8 of the measured value, and 0.65 to 1.1 for eight in ten. About a quarter of those were measured as diffusivities, which we multiplied by our own heat capacities. For 19 oxide and nitride films the median was 0.8 too, but that range was 0.5 to 1.6, and it predicted the changes between one laboratory's films no better than assuming none. In–Zn and In–Ga–Zn oxides read 0.45 to 0.75, and no oxide of Hf or Zr could be checked. Other temperatures are nearly unchecked, and the cold values can be much lower still, as Si₃N₄'s was at 100 K.", "at_300_k_w_per_m_k": 0.886, "along_x_y_and_z_at_300_k_w_per_m_k": [0.879, 0.77, 1.01], "by_temperature_w_per_m_k": {"100 K": 0.421, "150 K": 0.599, "200 K": 0.726, "250 K": 0.818, "300 K": 0.886, "400 K": 0.976, "500 K": 1.03, "600 K": 1.06}}, "dielectric_response": {"method": "Perturbation theory in r²SCAN+rVV10 by our DFT code, on a shifted 2×2×2 mesh, with the ions' part from the harmonic modes at Γ. One soft mode can dominate that part in a cell.", "known_error": "These weren't themselves checked against measurements. In 356 oxide cells both constants were a median 2% above those of a method in VASP, whose static constant erred by about 25% against measured oxides. That one was 1.6 to 1.8 times too high for five of nine films with much La or Zr, and only 0.4 to 0.6 of the four highest measured constants, those of Nb₂O₅, SrTa₂O₆, LaLuO₃ and a bismuth borate.", "electronic_dielectric_constant": 2.36, "static_dielectric_constant": 6.57, "mean_born_charges_e": {"Al": 2.55, "Li": 1.08, "O": -1.68, "Si": 2.93, "Sr": 2.39}}, "run_times": ["r²SCAN+rVV10 relaxation, perturbation theory with a field and Allen–Feldman sums in our DFT code (102 atoms): 500 s on 16 vCPUs (AMD EPYC)."]}